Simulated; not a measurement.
{"formula": "La2IrPt3Si4", "space_group": "P-4m2", "property": "optical response and colour of a metal", "method": {"name": "r²SCAN", "program": "dft", "known_error": "In our tests on 21 metals, its reflectance near 633 nm missed the measured one by 4 percentage points in the median, but by 19 to 28 in copper, TiN and AuAl₂, and in an earlier test by 38 in VN."}, "notes": ["The spectrum is that of independent particles, without local fields or spin–orbit coupling. The free electrons' damping isn't calculated, but taken as 0.1 eV. The transitions between bands are smeared by 0.1 eV, and their lifetimes, which would smooth peaks and dips, are left out.", "A reflectance is a flat surface's at normal incidence, and the colour is that of its mirror reflection in daylight. They and ε are means over polarisations. The film is free-standing and has that mean ε, and the sunlight is AM1.5G. The sphere is far smaller than the wavelength, and a value for a range is a mean over photon energy. The dip is the lowest clear local minimum from 390 to 750 nm, and its place is only rough.", "r²SCAN misplaces the f levels of La, so the transitions from or to them are unreliable.", "The lowest plasmon is taken as the first energy at which ε₁ rises through zero with an ε₂ under 2, or under 5 if that zero is sharp. The strongest peak of energy loss can lie far higher. Over 8 eV ε₁ often grazes zero, so the plasmon can be many eV wide, and another zero could have counted. Its energy hasn't been tested against measurement."], "values": {"unscreened_plasma_energy_of_free_electrons_eV": 3.95, "least_unscreened_plasma_energy_over_polarisations_eV": 2.31, "polarisation_of_plasmon_and_onset": "across c", "lowest_plasmon_eV": 16.41, "interband_onset_eV": null, "reflectance_percent": {"450 nm": 43, "550 nm": 45, "633 nm": 46, "650 nm": 47}, "permittivity_at_633_nm": {"ε1": 3.3, "ε2": 15}, "dip_in_reflectance": {"wavelength_nm": 520, "reflectance_percent": 42}, "interband_ε2": {"0.5 eV": 39, "0.75 eV": 27, "1 eV": 24, "1.25 eV": 21, "1.5 eV": 17, "2 eV": 15, "3 eV": 14, "5 eV": 9.7}, "colour_CIELAB": {"L*": 73, "a*": 2, "b*": 2, "C*": 3}, "sunlight_absorbed_by_an_opaque_piece_percent": 48, "daylight_through_a_10_nm_film_percent": 32, "width_of_hyperbolic_range_eV": 0.0, "absorption_of_a_small_sphere_in_water_um2_per_um3": {"400 to 700 nm": 16, "700 to 1350 nm": 7.4}, "mean_interband_ε2_from_800_to_2500_nm": 24}, "structure": {"cell": {"a": 4.231, "c": 10.061}, "sites": [["La", "2g", 0, 0.5, 0.2564], ["Ir", "1a", 0, 0, 0], ["Pt", "1b", 0.5, 0.5, 0], ["Pt", "2g", 0, 0.5, 0.6219], ["Si", "1c", 0.5, 0.5, 0.5], ["Si", "1d", 0, 0, 0.5], ["Si", "2g", 0, 0.5, 0.8702]], "relaxed_in": "r²SCAN", "starting_structure": "a calculated one from the Alexandria database"}, "ground_state": {"method": "r²SCAN", "program": "dft", "energy_above_hull_meV_per_atom": 21, "magnetic_order": "none"}, "notes_on_the_results": {"notes": ["The free electrons' plasma energy is 3.95 eV (4.6 across c and 2.3 along c). The plasmon is given for light polarised across c, where the crystal conducts best. That polarisation's ε₁ first rises through zero at 1.40 eV, but with an ε₂ of 14 that is too damped to count as a plasmon. The lowest zero that is sharp, or has little loss, is the plasmon at 16.41 eV.", "Up to 8 eV, the mean ε₂ of the transitions between bands has a local peak of 10 at 4.4 eV. For light polarised across c, the ε₂ of the transitions between bands is already over 1 at 0.3 eV, the lowest energy that is looked at, so no onset is given. A clear window, in which it stays under 1 just above the plasmon, is looked for only where the plasmon lies under 5 eV.", "At 633 nm, by axis, ε is 5.4 + 16i across c and −0.94 + 11i along c.", "Between 0.5 and 5 eV, a small sphere of it in water absorbs with its most prominent peak at 3.37 eV, where its cross-section for each volume is 33 μm² per μm³ and ε is −0.54 + 8.6i for the polarisation that absorbs most. By 5 eV that cross-section has risen further, to 46. The sphere's plasmon needs ε₁ near −3.5 and a small ε₂.", "From 5.84 eV to 7.29 eV, ε₁ is negative for one polarisation and positive for another, and that is the widest of several such stretches. But to count as hyperbolic it has to be larger in size than ε₂ in both, and no such range is 0.05 eV wide. Within that stretch it comes nearest at 6.68 eV, where ε is 1.8 + 7.0i across c and −1.7 + 6.7i along c."]}, "run_times": {"this_property": ["r²SCAN single point with independent-particle optics (10 atoms, 300 k-points, 75-point k-mesh for the optics, 155 bands, k·p interpolation between the k-points): 56 s on 4 vCPUs (AMD EPYC)."]}}